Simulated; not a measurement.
{"formula": "Ca3Mg2Al", "space_group": "Cmmm", "property": "Bader charges", "method": {"name": "r²SCAN, with Bader's analysis of the density", "program": "our DFT code", "known_error": "In our tests on over 100 crystals, our DFT code's and VASP's mean charges of an element differed by 0.01 e in the median, and by about 0.3 e at most, in perchlorates, where our DFT code's match a calculation with all the electrons."}, "notes": ["Sites are numbered by element in the order of the structure's list, and are given only where an element's atoms differ by 0.05 e or more.", "A Bader charge is not an oxidation state: in a salt it's usually smaller, and in an alloy it also counts how the atoms share the space.", "Our own script averages the atoms' charges, and gives any maximum of the density on a bond between two like atoms of a non-metal or metalloid to those atoms.", "Electrons between the atoms, as in an electride, count as an atom's unless the density has a maximum there."], "structure": {"cell": {"a": 5.429, "b": 16.326, "c": 7.883}, "sites": [["Ca", "4k", 0, 0, 0.2586], ["Ca", "8n", 0, 0.3284, 0.2671], ["Mg", "2b", 0.5, 0, 0], ["Mg", "2c", 0.5, 0, 0.5], ["Mg", "4i", 0, 0.1653, 0], ["Al", "4j", 0, 0.1594, 0.5]], "relaxed_in": "r²SCAN", "starting_structure": "a calculated one from the Alexandria database"}, "values": {"mean_charges_e": {"Ca": 1.23, "Mg": -0.84, "Al": -2.0}, "charges_of_unlike_sites_e": {"Mg1": -1.06, "Mg2": -0.54, "Mg3": -0.88}, "mean_basin_volumes_Å3": {"Ca": 17.1, "Mg": 38.2, "Al": 47.0}}, "ground_state": {"method": "r²SCAN", "program": "our DFT code", "energy_above_hull_meV_per_atom": 43, "magnetic_order": "none"}, "run_times": {"this_property": ["Our DFT code, r²SCAN single point with Bader charges (12 atoms, 270 k-points): 6 s on 16 vCPUs (AMD EPYC)."]}}